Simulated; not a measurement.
{"formula": "Sm3Ru2Ge2", "space_group": "Pbcm", "property": "optical response and colour of a metal", "method": {"name": "r²SCAN", "program": "our DFT code", "known_error": "In our tests on 21 metals, its reflectance near 633 nm missed the measured one by 4 percentage points in the median, but by 19 to 28 in copper, TiN and AuAl₂, and in an earlier test by 38 in VN."}, "notes": ["The spectrum is that of independent particles, without local fields or spin–orbit coupling. The free electrons' damping isn't calculated, but taken as 0.1 eV. The transitions between bands are smeared by 0.1 eV, and their lifetimes, which would smooth peaks and dips, are left out.", "A reflectance is a flat surface's at normal incidence, and the colour is that of its mirror reflection in daylight. They and ε are means over polarisations. The film is free-standing and has that mean ε, and the sunlight is AM1.5G. The sphere is far smaller than the wavelength, and a value for a range is a mean over photon energy.", "The 4f electrons of Sm are held in the core, so every transition from or to them is missing.", "The lowest plasmon is taken as the first energy at which ε₁ rises through zero with an ε₂ under 2, or under 5 if that zero is sharp. The strongest peak of energy loss can lie far higher. Over 8 eV ε₁ often grazes zero, so the plasmon can be many eV wide, and another zero could have counted. Its energy hasn't been tested against measurement.", "The remaining notes are on the crystal's structure and ground state.", "Sm is calculated as trivalent, with its 4f electrons held in the core, so their moment and levels are left out. Its PAW file is pslibrary's, regenerated with an added f projector that was set by agreement with VASP."], "structure": {"cell": {"a": 5.63, "b": 7.841, "c": 13.621}, "sites": [["Sm", "4d", 0.1278, 0.2342, 0.25], ["Sm", "8e", 0.3488, 0.5964, 0.0988], ["Ru", "8e", 0.1473, 0.5307, 0.5902], ["Ge", "4c", 0.1178, 0.25, 0], ["Ge", "4d", 0.366, 0.8864, 0.25]], "relaxed_in": "r²SCAN", "starting_structure": "a measured one from the Crystallography Open Database"}, "values": {"unscreened_plasma_energy_of_free_electrons_eV": 1.92, "least_unscreened_plasma_energy_over_polarisations_eV": 1.28, "polarisation_of_plasmon_and_onset": "along b", "lowest_plasmon_eV": 14.69, "interband_onset_eV": null, "reflectance_percent": {"450 nm": 53, "550 nm": 55, "633 nm": 55, "650 nm": 55}, "permittivity_at_633_nm": {"ε1": 1.3, "ε2": 22}, "interband_ε2": {"0.5 eV": 58, "0.75 eV": 40, "1 eV": 36, "1.25 eV": 32, "1.5 eV": 29, "2 eV": 22, "3 eV": 13, "5 eV": 8.2}, "colour_CIELAB": {"L*": 79, "a*": 0, "b*": 1, "C*": 1}, "sunlight_absorbed_by_an_opaque_piece_percent": 43, "daylight_through_a_10_nm_film_percent": 22, "width_of_hyperbolic_range_eV": 0.0, "absorption_of_a_small_sphere_in_water_um2_per_um3": {"400 to 700 nm": 15, "700 to 1350 nm": 4.4}, "mean_interband_ε2_from_800_to_2500_nm": 37}, "ground_state": {"method": "r²SCAN", "program": "our DFT code", "energy_above_hull_meV_per_atom": 7, "magnetic_order_without_4f_moments": "none"}, "notes_on_the_results": {"notes": ["The free electrons' plasma energy is 1.92 eV (1.3 along a, 2.7 along b and 1.5 along c). The plasmon is given for light polarised along b, where the crystal conducts best. That polarisation's ε₁ first rises through zero at 0.43 eV, but with an ε₂ of 95 that is too damped to count as a plasmon. The lowest zero that is sharp, or has little loss, is the plasmon at 14.69 eV.", "For light polarised along b, the ε₂ of the transitions between bands is already over 1 at 0.3 eV, the lowest energy that is looked at, so no onset is given. A clear window, in which it stays under 1 just above the plasmon, is looked for only where the plasmon lies under 5 eV.", "At 633 nm, by axis, ε is 5.0 + 25i along a, −4.2 + 20i along b and 3.0 + 22i along c. Depending on the polarisation, it reflects 54% along a, 58% along b and 53% along c, a contrast of 4 points by the unrounded values.", "The absorption of a small sphere of it in water has no strong, clear peak between 0.5 and 5 eV, but rises to 56 μm² per μm³ by 5 eV. The sphere's plasmon needs ε₁ near −3.5 and a small ε₂.", "From 0.47 eV to 2.36 eV, ε₁ is negative for one polarisation and positive for another, and that is the widest of several such stretches. But to count as hyperbolic it has to be larger in size than ε₂ in both, and no such range is 0.05 eV wide. Within that stretch it comes nearest at 0.68 eV, where ε is 37 + 33i along a, −21 + 60i along b and 13 + 43i along c."]}, "run_times": {"this_property": ["Our DFT code, r²SCAN single point with independent-particle optics (28 atoms, 96 k-points, 458 bands, k·p interpolation between the k-points): 3.7 min on 16 vCPUs (AMD EPYC)."]}}